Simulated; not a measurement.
{"formula": "Ca2TiPd3As4", "space_group": "P-4m2", "property": "magnetocrystalline anisotropy and orbital moments", "method": {"name": "r²SCAN with spin–orbit coupling, in the projected form, by second variation, summed by tetrahedra", "program": "dft", "known_error": "On 20 ferromagnetic metals in our tests, given their measured structures and orders, it had the measured easy direction for 16 and the anisotropy constant within a factor of two for 10, but another order can reverse its sign. r²SCAN has no unique form for spins that can tilt. On 60 random magnets with small cells, in the DFT code but with smearing, older PAW data and coarser k-meshes, the spin–orbit part in its multicollinear form, which we trust less, differed from the projected form's by a median of 21%, and had the other sign for 6. In the projected form, second variation came within 10% of self-consistent runs for 56 of the 58 of those that had both."}, "notes": ["The anisotropy is for 0 K, and includes the dipolar energy. We haven't tested the orbital moments against measurements."], "caution": "The crystal's structure or ground state is in some doubt; see the notes after the results.", "values": {"anisotropy_constant_MJ_per_m3": -0.031, "anisotropy_energy_meV_per_magnetic_atom": -0.037, "easy_plane_at_right_angles_to": "c", "direction_is_clear_of_the_k_point_error": false, "orbital_moments_μB": {"spins along c": {"Ti": 0.002}, "spins along a": {"Ti": -0.009}}}, "structure": {"cell": {"a": 4.225, "c": 10.805}, "sites": [["Ca", "2g", 0, 0.5, 0.2639], ["Ti", "1a", 0, 0, 0], ["Pd", "1b", 0.5, 0.5, 0], ["Pd", "2g", 0, 0.5, 0.635], ["As", "1c", 0.5, 0.5, 0.5], ["As", "1d", 0, 0, 0.5], ["As", "2g", 0, 0.5, 0.8649]], "relaxed_in": "r²SCAN", "starting_structure": "a calculated one from the Alexandria database"}, "ground_state": {"method": "r²SCAN", "program": "dft", "energy_above_hull_meV_per_atom": 70, "magnetic_order": "ferromagnetic", "kind_of_order_is_decided_in_this_method": false}, "notes_on_the_results": {"notes": ["Spin–orbit coupling is added to the collinear state by second variation. In r²SCAN the spin moments within atomic spheres are Ti 0.25 μB.", "The spins come out lying in the plane at right angles to c. Along c they cost 0.0373 meV per magnetic atom more, so K = −0.0309 MJ/m³, to within about 0.0277 from the k-points and how they are summed. K is too near its error, so which direction is easier isn't settled.", "In meV per magnetic atom, the energy along a less that along c is made of −0.0226 from spin–orbit coupling in second variation with smearing, −0.0144 from removing the smearing and −0.0003 from the dipolar fields between the atoms (without a sample's shape). Half the change in each element's spin–orbit energy is Ca +0.0005, Ti −0.0120, Pd −0.0067, As −0.0051. That splits what two elements cause together equally between them, and would add up to the first part if second order were exact. The shares leave out what removing the smearing adds, so they are at best a rough guide to which element causes the anisotropy.", "Orbital moments are means over a site's atoms, projected on orthogonalised (Löwdin) atomic orbitals, in second variation, and positive where parallel to the atom's spin.", "The dipolar part is summed over the spin density of the run without spin–orbit coupling. It leaves out each atom's field on itself, taking an atom to be all the points that lie nearest to it. With touching spheres as the atoms, it would be −0.0002 meV per magnetic atom, in place of −0.0003.", "In its projected form, r²SCAN sees the spin density only along the direction that is being tested, so a tilt of the spins away from that direction has no exchange field.", "The finest k-mesh has 1,600 points. The directions' energies are summed on it by tetrahedra, which have no smearing but converge more slowly with the k-mesh. The density, the spin and orbital moments and the elements' shares have a Gaussian smearing of 0.1 eV. The PAW data and the cutoff, of 429 eV, are the defaults of the DFT code.", "The remaining notes are on the crystal's structure and ground state.", "The magnetic order is undecided, since the lowest states are too close to rank with confidence. DFT often gives a metal weak moments that the real one lacks, so this one's may not be real."]}, "run_times": {"this_property": ["r²SCAN single point (10 atoms, 200 k-points, spin-polarised): 20 s on 4 vCPUs (Intel Xeon).", "NumPy and SciPy, dipolar sum over the spin density: 4 s on 4 vCPUs (Intel Xeon).", "r²SCAN single point with force-theorem magnetic anisotropy, continued from the converged state (10 atoms, 200 k-points, 1,600-point k-mesh for the non-self-consistent bands, spin-polarised): 2.8 min on 4 vCPUs (Intel Xeon).", "Together these used 13 vCPU-minutes."]}}